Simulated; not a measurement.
{"formula": "K2SCl6", "space_group": "Fm-3m", "property": "spin–orbit splittings at the band edges", "method": {"name": "r²SCAN with spin–orbit coupling", "program": "dft", "known_error": "In our tests on 11 semiconductors with no atom heavier than tellurium, r²SCAN's split-off energies were typically 5% under the measured ones (in Carrier and Wei, arXiv:cond-mat/0403409), while its gaps are usually too narrow, and its spin splittings have had only one test against measurement (Sakano et al., arXiv:1205.3005)."}, "notes": ["The bands, and so the gap, were made self-consistent with spin–orbit coupling, with no atom moved.", "The crystal has an inversion, which with time reversal keeps every level twofold, so no band's spins are split.", "The remaining notes are on the crystal's structure and ground state.", "The gap of a halide in r²SCAN+rVV10 is typically 25 to 35% too narrow, by our tests."], "values": {"r²SCAN_gap_without_the_coupling_eV": 2.09, "r²SCAN_gap_with_the_coupling_eV": 2.09, "valence_top_at": "W", "conduction_bottom_at": "L", "valence_spin_splitting_meV": 0, "valence_spin_splitting_coefficient_α_eV_Å": 0, "conduction_spin_splitting_meV": 0, "conduction_spin_splitting_coefficient_α_eV_Å": 0}, "structure": {"cell": {"a": 9.617}, "sites": [["K", "8c", 0.25, 0.25, 0.25], ["S", "4a", 0, 0, 0], ["Cl", "24e", 0.2413, 0, 0]], "relaxed_in": "r²SCAN+rVV10", "starting_structure": "a calculated one, made by putting other elements into a structure from the Materials Project or the Crystallography Open Database and relaxing it with the learned potential PET-OMat"}, "ground_state": {"method": "r²SCAN+rVV10", "program": "dft", "energy_above_hull_meV_per_atom": 0, "magnetic_order": "none"}, "notes_on_the_results": {"notes": ["Without the coupling, neither edge is a threefold level that lies clear of the other bands, so no split-off energy is given.", "The remaining notes are on the crystal's structure and ground state.", "The crystal's relaxation began in space group C2/m with 9 atoms in the primitive cell, and ended within 0.03 Å of the higher symmetry of space group Fm-3m."]}, "run_times": {"this_property": ["r²SCAN single point, 2 runs (9 atoms): 11 s (48 k-points) and 23 s (192 k-points) on 4 vCPUs (Intel Xeon).", "r²SCAN single point with band energies, 2 runs (9 atoms, 48 k-points): 18 s (bands at 47 k-points) and 22 s (bands at 70 k-points) on 4 vCPUs (Intel Xeon).", "r²SCAN+SOC single point with band energies (9 atoms, 48 k-points, with a search for the band edges over many further k-points): 12 s on 16 vCPUs (Intel Xeon).", "Together these used 8.1 vCPU-minutes."]}}